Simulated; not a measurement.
{"material": "SnSe on BiTeI", "family": "stacked monolayers of unlike semiconductors", "design": {"first": "BiTeI", "second": "SnSe"}, "what": "The band offsets of one monolayer on another. The barrier for an electron is the second sheet's conduction edge less the first's, and for a hole the first's valence edge less the second's. Where a sheet's two faces are of different elements, the one named last faces the other sheet. A polar sheet's free structure may be given either way up. No sheet's stability was tested. Structures are Cartesian, in Å.", "method": "The programs are VASP 6.6.1 (our patched build r9) and our DFT code, both without spin polarisation. Each free sheet is relaxed in r²SCAN+rVV10 in VASP, within its structure type, after a rough relaxation in PBEsol. Its band edges against the vacuum are from HSE06 in VASP, plus a shift by spin–orbit coupling. Its r²SCAN edges, which are given for comparison, are also VASP's, without the coupling. For BiTeI, the spin–orbit shift is the difference between HSE06's bands with and without the coupling, in our DFT code. That sheet's bands are then interpolated onto a finer k-mesh, with the help of r²SCAN's bands with the coupling, also from our DFT code. The rise in the vacuum level across BiTeI is from HSE06 in VASP, plus what the coupling adds to it in our DFT code's HSE06. For SnSe, the spin–orbit shift is from r²SCAN in VASP. A slightly strained common cell gives the spacing, the binding and the dipole that joining makes, which is added to the offsets. The stack is relaxed in r²SCAN+rVV10 in VASP, with no dipole correction. Its binding and dipole are from single points in r²SCAN+rVV10 in our DFT code, with a dipole correction and without spin–orbit coupling. The common cell stands for a twisted or incommensurate stack, on which the spacing and binding depend. The sheets' mixing of states and screening of each other are left out, as are excitons, and an alloy is one ordered cell. The check against measurements used only VASP, with spin–orbit shifts from r²SCAN, so the steps in our DFT code are untested against measurement.", "check_against_measurements": {"summary": "No barrier for electrons was scored against a measurement in this family. Five between dichalcogenides of Mo, W or Pt were missed by 0.07 eV on average (Baranowski 2017, Li 2021, Catanzaro 2023, Zhao 2024, Zhang 2025). The one that was found for another sheet, from MoS₂ into BN, is converted from two measurements for holes that disagree (Xing 2020, Huberich 2026), and the calculation is 1.3 eV under their mean. The barrier for holes failed its check, mostly through doubtful measurements that it missed by up to 2.8 eV, as from WSe₂ into SnS₂ (Zribi 2019). It was 0.4 to 0.5 eV too small into BN from three dichalcogenides (Ulstrup 2019, Sushko 2020, Magorrian 2022), and 0.4 too large from MoSe₂ into PbI₂ (Xiao 2020). From WS₂ into GaS it is 0.97 eV, against 0.58 for stoichiometric GaS and 0.92 for a sulphur-poor film (Lu 2021). The least change below is a guess from those misses. No binding energy was checked.", "properties": {"barrier for electrons": {"bar": "unchecked", "least_change_taken_as_resolved": "0.6 eV"}}, "failed": {"barrier for holes": "an error in a change of 1.12 eV, against a bar of 0.35 and 1.07 for predicting no change, mostly through three doubtful measurements among nine"}}, "caution": "Some of these results are doubtful; see the notes after them.", "first": {"name": "BiTeI", "formula": "BiTeI", "structure_type": "octahedra, like CdI₂", "edges_against_the_facing_vacuum_eV": {"r2SCAN": {"valence": -6.195, "conduction": -4.311}, "HSE06": {"valence": -6.44, "conduction": -4.316}, "HSE06_with_spin_orbit_shift": {"valence": -6.296, "conduction": -5.323}}, "edges_in_this_cell's_zone": ["0.24 Å⁻¹ from Γ", "0.07 Å⁻¹ from Γ"], "gap_eV": 0.974, "least_direct_gap_eV": 1.144, "vacuum_rise_from_far_to_facing_side_eV": 0.572, "before_relaxing": {"symbols": ["I", "Bi", "Te"], "cell": [[4.3043, 0.0, 0.0], [-2.15215, 3.727633, 0.0], [0.0, 0.0, 17.378938]], "positions": [[0.0, 2.485089, 7.0], [0.0, 0.0, 8.698362], [2.15215, 1.242544, 10.378938]]}, "relaxed": {"symbols": ["I", "Bi", "Te"], "cell": [[4.355657, 0.0, 0.0], [-2.177829, 3.77211, 0.0], [0.0, 0.0, 17.788384]], "positions": [[-0.0, 2.51474, 7.0], [-0.0, 0.0, 9.077752], [2.177829, 1.25737, 10.788384]]}}, "second": {"name": "SnSe", "formula": "SnSe", "structure_type": "puckered, like black phosphorus", "edges_against_the_facing_vacuum_eV": {"r2SCAN": {"valence": -4.606, "conduction": -3.235}, "HSE06": {"valence": -4.74, "conduction": -3.15}, "HSE06_with_spin_orbit_shift": {"valence": -4.735, "conduction": -3.224}}, "edges_in_this_cell's_zone": ["0.56 Å⁻¹ from Γ", "0.63 Å⁻¹ from Γ"], "gap_eV": 1.51, "least_direct_gap_eV": 1.711, "vacuum_rise_from_far_to_facing_side_eV": -0.0, "before_relaxing": {"symbols": ["Sn", "Se", "Sn", "Se"], "cell": [[4.2735, 0.0, 0.0], [0.0, 4.7138, 0.0], [0.0, 0.0, 16.7454]], "positions": [[0.0, 0.188552, 9.7454], [2.13675, 2.168348, 9.7454], [2.13675, 2.545452, 7.0], [0.0, -0.188552, 7.0]]}, "relaxed": {"symbols": ["Sn", "Se", "Sn", "Se"], "cell": [[4.174051, 0.0, 0.0], [0.0, 4.486078, 0.0], [0.0, 0.0, 16.911539]], "positions": [[0.0, 0.180593, 9.911539], [2.087026, 2.062446, 9.670984], [2.087026, 2.423632, 7.0], [0.0, 4.305485, 7.240555]]}}, "alignment": "type III, with the conduction edge of BiTeI 0.58 eV below the valence edge of SnSe", "barriers_from_first_into_second_eV": {"electron": 2.087, "hole": -1.55}, "stack": {"principal_strains": [[0.0045, -0.0058], [0.0059, -0.0045]], "spacing_A": 3.489, "rigid_binding_meV_per_A2": 14.88, "rise_of_second_sheet_by_the_dipole_eV": -0.012, "before_relaxing": {"symbols": ["I", "Bi", "Te", "I", "Bi", "Te", "I", "Bi", "Te", "I", "Bi", "Te", "I", "Bi", "Te", "I", "Bi", "Te", "I", "Bi", "Te", "I", "Bi", "Te", "I", "Bi", "Te", "I", "Bi", "Te", "I", "Bi", "Te", "I", "Bi", "Te", "I", "Bi", "Te", "I", "Bi", "Te", "I", "Bi", "Te", "I", "Bi", "Te", "Sn", "Se", "Sn", "Se", "Sn", "Se", "Sn", "Se", "Sn", "Se", "Sn", "Se", "Sn", "Se", "Sn", "Se", "Sn", "Se", "Sn", "Se", "Sn", "Se", "Sn", "Se", "Sn", "Se", "Sn", "Se", "Sn", "Se", "Sn", "Se", "Sn", "Se", "Sn", "Se", "Sn", "Se", "Sn", "Se", "Sn", "Se", "Sn", "Se", "Sn", "Se", "Sn", "Se", "Sn", "Se", "Sn", "Se", "Sn", "Se", "Sn", "Se"], "cell": [[15.77098, 0.0, 0.0], [4.910725, 16.646406, 0.0], [0.0, 0.0, 24.713923]], "positions": [[17.03014, 13.178405, 10.788384], [16.432039, 15.606006, 8.710632], [14.606256, 13.872005, 7.0], [12.780475, 12.138004, 10.788384], [12.182374, 14.565605, 8.710632], [10.356591, 12.831604, 7.0], [15.802459, 9.016803, 10.788384], [15.204358, 11.444404, 8.710632], [13.378575, 9.710403, 7.0], [8.530809, 11.097604, 10.788384], [7.932709, 13.525205, 8.710632], [6.106926, 11.791204, 7.0], [11.552793, 7.976403, 10.788384], [10.954693, 10.404004, 8.710632], [9.12891, 8.670003, 7.0], [14.574778, 4.855202, 10.788384], [13.976677, 7.282803, 8.710632], [12.150894, 5.548802, 7.0], [4.281144, 10.057204, 10.788384], [3.683044, 12.484805, 8.710632], [17.628241, 10.750804, 7.0], [7.303128, 6.936002, 10.788384], [6.705028, 9.363603, 8.710632], [4.879245, 7.629603, 7.0], [10.325112, 3.814801, 10.788384], [9.727012, 6.242402, 8.710632], [7.901229, 4.508401, 7.0], [13.347096, 0.6936, 10.788384], [12.748996, 3.121201, 8.710632], [10.923213, 1.3872, 7.0], [3.053463, 5.895602, 10.788384], [2.455362, 8.323203, 8.710632], [16.400559, 6.589202, 7.0], [6.075447, 2.774401, 10.788384], [5.477346, 5.202002, 8.710632], [3.651564, 3.468001, 7.0], [14.008156, 16.299606, 10.788384], [8.499331, 2.080801, 8.710632], [6.673548, 0.3468, 7.0], [1.825782, 1.734001, 10.788384], [1.227681, 4.161602, 8.710632], [15.172878, 2.427601, 7.0], [9.758491, 15.259205, 10.788384], [4.249665, 1.0404, 8.710632], [7.334607, 15.952806, 7.0], [5.508825, 14.218805, 10.788384], [0.0, 0.0, 8.710632], [18.855922, 14.912405, 7.0], [15.161599, 15.531645, 14.802384], [15.668124, 12.750536, 15.042939], [15.974432, 12.559072, 17.713923], [18.659754, 13.345051, 17.473368], [18.966061, 13.153587, 14.802384], [3.701607, 10.372478, 15.042939], [4.007914, 10.181014, 17.713923], [6.693236, 10.966993, 17.473368], [9.17834, 14.342616, 14.802384], [9.684866, 11.561507, 15.042939], [9.991173, 11.370043, 17.713923], [12.676495, 12.156022, 17.473368], [12.982803, 11.964558, 14.802384], [13.489328, 9.183449, 15.042939], [13.795635, 8.991985, 17.713923], [16.480957, 9.777964, 17.473368], [16.787265, 9.5865, 14.802384], [17.29379, 6.805391, 15.042939], [17.600097, 6.613927, 17.713923], [4.51444, 7.399906, 17.473368], [6.999544, 10.775529, 14.802384], [7.506069, 7.99442, 15.042939], [7.812376, 7.802956, 17.713923], [10.497699, 8.588935, 17.473368], [10.804006, 8.397471, 14.802384], [11.310531, 5.616362, 15.042939], [11.616838, 5.424898, 17.713923], [14.302161, 6.210877, 17.473368], [14.608468, 6.019413, 14.802384], [15.114993, 3.238304, 15.042939], [15.421301, 3.04684, 17.713923], [2.335643, 3.832819, 17.473368], [4.820747, 7.208442, 14.802384], [5.327272, 4.427333, 15.042939], [5.63358, 4.235869, 17.713923], [8.318902, 5.021848, 17.473368], [8.625209, 4.830384, 14.802384], [9.131734, 2.049275, 15.042939], [9.438042, 1.857811, 17.713923], [12.123364, 2.64379, 17.473368], [12.429671, 2.452326, 14.802384], [17.846921, 16.317623, 15.042939], [18.153229, 16.126159, 17.713923], [15.927826, 0.265732, 17.473368], [2.64195, 3.641355, 14.802384], [3.148476, 0.860246, 15.042939], [3.454783, 0.668782, 17.713923], [6.140105, 1.454761, 17.473368], [6.446413, 1.263297, 14.802384], [11.863662, 15.128594, 15.042939], [12.16997, 14.93713, 17.713923], [14.855292, 15.723109, 17.473368], [5.373878, 16.720674, 14.802384], [5.880403, 13.939565, 15.042939], [6.186711, 13.748101, 17.713923], [8.872033, 14.53408, 17.473368]]}, "relaxed": {"symbols": ["I", "Bi", "Te", "I", "Bi", "Te", "I", "Bi", "Te", "I", "Bi", "Te", "I", "Bi", "Te", "I", "Bi", "Te", "I", "Bi", "Te", "I", "Bi", "Te", "I", "Bi", "Te", "I", "Bi", "Te", "I", "Bi", "Te", "I", "Bi", "Te", "I", "Bi", "Te", "I", "Bi", "Te", "I", "Bi", "Te", "I", "Bi", "Te", "Sn", "Se", "Sn", "Se", "Sn", "Se", "Sn", "Se", "Sn", "Se", "Sn", "Se", "Sn", "Se", "Sn", "Se", "Sn", "Se", "Sn", "Se", "Sn", "Se", "Sn", "Se", "Sn", "Se", "Sn", "Se", "Sn", "Se", "Sn", "Se", "Sn", "Se", "Sn", "Se", "Sn", "Se", "Sn", "Se", "Sn", "Se", "Sn", "Se", "Sn", "Se", "Sn", "Se", "Sn", "Se", "Sn", "Se", "Sn", "Se", "Sn", "Se"], "cell": [[15.77098, 0.0, 0.0], [4.910725, 16.646406, 0.0], [0.0, 0.0, 24.227368]], "positions": [[17.028302, 13.164793, 10.821479], [16.435723, 15.60468, 8.723459], [14.611766, 13.883062, 7.005047], [12.78452, 12.134901, 10.788248], [12.180531, 14.578092, 8.713607], [10.348335, 12.840635, 7.003981], [15.782904, 8.985076, 10.80897], [15.20422, 11.448495, 8.712951], [13.377497, 9.717028, 7.0], [8.549645, 11.081333, 10.814618], [7.927543, 13.523488, 8.718966], [6.105042, 11.801389, 7.015552], [11.586925, 7.954553, 10.802727], [10.951177, 10.405738, 8.707767], [9.12308, 8.670733, 7.008812], [14.577681, 4.828703, 10.808085], [13.97747, 7.289264, 8.722686], [12.140468, 5.546929, 7.006112], [4.294284, 10.044569, 10.824455], [3.681952, 12.483049, 8.733577], [17.633108, 10.756285, 7.012629], [7.302009, 6.921496, 10.827439], [6.700347, 9.357263, 8.733985], [4.876363, 7.645493, 7.012009], [10.332106, 3.799061, 10.831501], [9.727232, 6.232935, 8.718727], [7.89623, 4.52258, 7.00968], [13.361265, 0.683683, 10.82384], [12.752542, 3.120587, 8.726271], [10.917107, 1.390512, 7.012533], [3.059116, 5.880577, 10.831655], [18.232637, 8.316246, 8.72305], [16.408526, 6.593554, 7.008557], [6.078645, 2.787255, 10.81915], [5.481979, 5.199897, 8.737707], [3.650249, 3.481494, 7.010893], [13.989633, 16.303862, 10.812513], [8.502338, 2.080905, 8.728784], [6.668939, 0.368283, 7.003317], [1.826234, 1.722705, 10.825], [17.003716, 4.162413, 8.726808], [15.170795, 2.43536, 7.012237], [9.78336, 15.268872, 10.807355], [4.253192, 1.045515, 8.721272], [7.333564, 15.962717, 7.014851], [5.512264, 14.210435, 10.81951], [-0.001072, 0.003003, 8.734633], [18.850962, 14.919673, 7.016734], [15.16306, 15.516277, 14.317767], [15.682185, 12.748216, 14.525053], [15.960943, 12.552061, 17.20413], [18.662253, 13.35396, 16.967821], [18.96559, 13.144103, 14.29297], [3.718171, 10.385444, 14.556779], [4.005096, 10.166561, 17.225213], [6.700266, 10.980043, 16.981232], [9.15748, 14.321264, 14.328255], [9.702259, 11.562657, 14.526654], [9.97683, 11.360915, 17.210058], [12.684432, 12.167184, 17.054043], [12.964782, 11.959124, 14.373054], [13.502238, 9.188096, 14.501875], [13.781687, 8.979347, 17.191233], [16.483474, 9.788633, 17.006901], [16.78014, 9.596798, 14.328671], [17.304661, 6.823151, 14.511106], [17.589294, 6.610495, 17.191536], [4.518674, 7.409959, 16.956538], [6.977743, 10.770724, 14.297819], [7.518563, 8.013331, 14.537422], [7.805428, 7.790429, 17.212875], [10.506823, 8.598727, 17.014817], [10.776869, 8.398302, 14.328333], [11.320988, 5.62966, 14.508678], [11.602006, 5.419326, 17.190922], [14.308525, 6.218487, 17.001619], [14.59367, 6.027988, 14.317699], [15.125276, 3.24911, 14.514014], [15.412133, 3.041314, 17.192885], [2.339699, 3.850582, 16.963159], [4.814228, 7.199964, 14.276452], [5.335503, 4.439977, 14.513512], [5.622191, 4.229525, 17.195281], [8.324084, 5.032748, 16.959329], [8.614393, 4.814556, 14.276532], [9.141199, 2.052538, 14.509646], [9.429069, 1.846077, 17.193259], [12.126182, 2.657207, 16.962714], [12.420075, 2.452176, 14.281814], [17.859669, 16.324504, 14.537794], [18.148104, 16.113599, 17.210557], [0.161946, 0.278011, 16.960027], [2.630699, 3.633663, 14.282156], [3.160994, 0.863592, 14.517], [3.443347, 0.656205, 17.198411], [6.145969, 1.469349, 16.979334], [6.435433, 1.239545, 14.303012], [11.877413, 15.12106, 14.503938], [12.153795, 14.931592, 17.193814], [14.858352, 15.73178, 16.99219], [0.451671, 0.065094, 14.281013], [5.896814, 13.946091, 14.55794], [6.174354, 13.73963, 17.227368], [8.882369, 14.543566, 17.010272]]}}, "notes_on_the_results": {"warnings": ["Whatever its alignment is said to be, the junction has next to no gap, by HSE06's or r²SCAN's edges or at the k-points of the strained stack. Electrons can then cross between the sheets, which the stack's coarse k-mesh counts badly, so the dipole, the barriers and the type of alignment are unreliable."]}, "run_times": ["HSE06 bands of a free sheet in our DFT code, on 12×12 k-points (3 atoms): 35 s on 16 vCPUs (Intel Xeon).", "HSE06 bands of a free sheet with spin–orbit coupling in our DFT code, on 12×12 k-points (3 atoms): 598 s on 16 vCPUs (Intel Xeon).", "r²SCAN bands of a free sheet with spin–orbit coupling in our DFT code, on 24×24 k-points (3 atoms): 79 s on 16 vCPUs (Intel Xeon).", "single point in r²SCAN+rVV10, in our DFT code, 3 runs (48 to 104 atoms): 54 to 216 s each on 16 vCPUs (AMD EPYC, Intel Xeon)."]}